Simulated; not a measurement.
{"formula": "V4W4Cr", "space_group": "I4/mmm", "property": "Bader charges", "method": {"name": "r²SCAN, with Bader's analysis of the density", "program": "our DFT code", "known_error": "In our tests on over 100 crystals, our DFT code's and VASP's mean charges of an element differed by 0.01 e in the median, and by about 0.3 e at most, in perchlorates, where our DFT code's match a calculation with all the electrons."}, "notes": ["A Bader charge is not an oxidation state: in a salt it's usually smaller, and in an alloy it also counts how the atoms share the space.", "Our own script averages the atoms' charges, and gives any maximum of the density on a bond between two like atoms of a non-metal or metalloid to those atoms.", "Electrons between the atoms, as in an electride, count as an atom's unless the density has a maximum there.", "The values leave out spin–orbit coupling.", "The remaining notes are on the crystal's structure and ground state.", "r²SCAN puts the magnetic metals Cr, Fe and Co too low in energy beside many of their compounds, so one that has been made can seem unstable, most of all where that element is among its competing phases."], "structure": {"cell": {"a": 9.14, "c": 3.053}, "sites": [["V", "8i", 0.3359, 0, 0], ["W", "8h", 0.3357, 0.3357, 0], ["Cr", "2a", 0, 0, 0]], "relaxed_in": "r²SCAN", "starting_structure": "a calculated one from the Alexandria database"}, "values": {"mean_charges_e": {"V": 0.49, "W": -0.54, "Cr": 0.19}, "mean_basin_volumes_Å3": {"V": 11.4, "W": 17.7, "Cr": 11.1}}, "ground_state": {"method": "r²SCAN", "program": "our DFT code", "energy_above_hull_meV_per_atom": 52, "magnetic_order": "none"}, "run_times": {"this_property": ["Our DFT code, r²SCAN single point with Bader charges (9 atoms, 768 k-points): 44 s on 4 vCPUs (AMD EPYC)."]}}